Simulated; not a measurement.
{"formula": "LaYIn", "space_group": "P6_3/mmc", "property": "orbital make-up of the electronic states", "method": {"name": "r²SCAN, with Löwdin's projections of the states", "program": "our DFT code", "known_error": "In our tests on 61 crystals, our DFT code and VASP agreed within 0.05 eV on a centre and 1 point on a share nine times in ten, but another choice of orbitals often changes a share by 10 to 60% of itself, and typically moves a centre by 0.1 eV, or by 0.3 for an early metal's d and 0.7 for a metal's p."}, "notes": ["Our DFT code projects the states on free atoms' orbitals, made orthogonal by Löwdin's method, and our own script averages over energy, so counts and shares are approximate.", "A shell's centre is the mean energy of the middle 80% of its filled states, over all its element's atoms, and its marks are the means around their 10% and 90% points. Its count includes its share of the bonds, so a formally empty shell has one too.", "Energies are from the Fermi level, and states are counted down to −12 eV, or −17 for La 5d, Y 4d, In 5s and In 5p. A shell may have gaps between its marks, so its centre is a mean and needn't be a level. Weight in a distant band can pull a mark far out, and the centre too.", "Densities of states are of both spins, and are converged to about 5%, except beside narrow peaks and in dips. Those at the Fermi level are averaged over about 0.1 eV, so beside a steep edge they take in its tail.", "The rest of the states lies in shells that aren't named, such as most elements' outer s, or in no orbital, as between the atoms. Most metals' empty p shells aren't projected on, so their neighbours' counts and shares take in part of that weight.", "The d shells of La and Y are wide enough to take in part of the neighbours' states, so their weight in the filled states and at the Fermi level can be too high.", "The f shell of La is empty in the free atom, so its count is mixed in from other states, and its weight in the filled states and at the Fermi level depends much on the projection.", "These states are calculated without spin–orbit coupling, which would split In 5p."], "caution": "The crystal's structure or ground state is in some doubt; see the notes after the results.", "values": {"filled_shells": {"La 5d": {"electrons_per_atom": 2.2, "centre_eV": -1.25, "lower_mark_eV": -4.0, "upper_mark_eV": -0.2}, "La 4f": {"electrons_per_atom": 0.1, "centre_eV": -0.64, "lower_mark_eV": -2.1, "upper_mark_eV": -0.1}, "Y 4d": {"electrons_per_atom": 1.9, "centre_eV": -1.2, "lower_mark_eV": -4.4, "upper_mark_eV": -0.2}, "In 5s": {"electrons_per_atom": 1.2, "centre_eV": -5.33, "lower_mark_eV": -5.9, "upper_mark_eV": -4.1}, "In 5p": {"electrons_per_atom": 2.4, "centre_eV": -1.27, "lower_mark_eV": -2.5, "upper_mark_eV": -0.4}}, "states_at_the_fermi_level_per_eV_per_atom": 0.94, "mean_states_per_eV_per_atom_in_ranges_from_the_fermi_level": {"−1.5 to 0 eV": 1.05, "−0.3 to 0 eV": 0.96, "0 to 0.3 eV": 0.87, "0 to 1.5 eV": 0.89}, "shares_at_the_fermi_level_percent": {"La 5d": 40, "Y 4d": 35, "In 5p": 15, "La 4f": 5, "In 5s": 1, "the rest": 5}, "states_at_the_fermi_level_per_eV_per_atom_of_its_element": {"La 5d": 1.13, "La 4f": 0.14, "Y 4d": 0.98, "In 5s": 0.02, "In 5p": 0.42}}, "structure": {"cell": {"a": 5.533, "c": 6.944}, "sites": [["La", "2a", 0, 0, 0], ["Y", "2c", "1/3", "2/3", 0.25], ["In", "2d", "1/3", "2/3", 0.75]], "relaxed_in": "r²SCAN", "starting_structure": "a calculated one from the Alexandria database"}, "ground_state": {"method": "r²SCAN", "program": "our DFT code", "energy_above_hull_meV_per_atom": 26, "magnetic_order": "ferromagnetic"}, "notes_on_the_results": {"notes": ["Within 1.5 eV of the Fermi level the density of states, per eV and atom and averaged over about 0.1 eV, is highest (1.30) at −0.50 eV. Within 1.5 eV of the Fermi level it is lowest (0.61) at the lower end of that range.", "The remaining notes are on the crystal's structure and ground state.", "DFT often gives a metal weak moments that the real one lacks, so this one's may not be real."]}, "run_times": {"this_property": ["Our DFT code, r²SCAN single point with density of states (6 atoms, 320 k-points, 1,960-point k-mesh for the density of states, spin-polarised): 25 s on 16 vCPUs (AMD EPYC)."]}}